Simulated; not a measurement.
{"formula": "Ag4Au3In2", "space_group": "P-1", "property": "relaxed structure and formation energy", "method": {"name": "r²SCAN", "program": "dft", "known_error": "On alloys and other crystals with few anions or none in our tests, it missed measured formation enthalpies by 0.05 eV per atom and volumes by 1.5% on average. Its competing phases and elements may have used any of our builds. Put on one zero, their energies agreed within 0.13 meV per atom in nine of ten, but about one magnetic run in fifty ended in another state."}, "notes": ["A learned potential took the relaxation's first steps, and DFT finished it. No distortion of lower symmetry was looked for, except any that an order of spins or orbitals brings, so the crystal may be unstable against one.", "The values with spin–orbit coupling rest on a further run, with no atom moved. All the others leave it out.", "The hull is built from a list of measured and predicted phases of these elements, in the same method. Most of those were relaxed by a learned potential and then loosely by DFT, which in a few left the potential's cell as it was.", "In our tests the cohesive energies of 22 transition metals missed by 0.4 eV per atom on average, and a compound carries its elements' errors in proportion.", "The states at the Fermi level are averaged over about 0.1 eV.", "A label such as Ag1 counts that element's sites, in the structure's order.", "The formation energy is relative to fcc Ag, fcc Au and tetragonal In."], "values": {"formation_energy_eV_per_atom": -0.116, "energy_above_hull_meV_per_atom": 36, "cohesive_energy_eV_per_atom": 3.07, "band_gap_eV": 0.0, "states_at_fermi_level_per_eV_per_atom": 0.27, "unenhanced_sommerfeld_coefficient_mJ_per_K2_per_mol_of_atoms": 0.63, "density_g_per_cm3": 12.63, "volume_Å3_per_atom": 18.28, "magnetic_order": "none", "formation_energy_with_spin_orbit_eV_per_atom": -0.116, "band_gap_with_spin_orbit_eV": 0.0, "states_at_fermi_level_with_spin_orbit_per_eV_per_atom": 0.27, "dimensions_of_bonding": 3, "is_polar": false, "nearest_neighbours_Å": {"Au–In": 2.88, "Ag–Ag": 2.9, "Ag–Au": 2.91}, "neighbours": {"Ag1": "5 Au at 2.91 to 2.97 Å, 5 Ag at 2.91 to 2.98 Å and 2 In at 2.93 and 2.95 Å [cuboctahedron]", "Ag2": "3 Ag (1 at 2.90, 1 at 2.91 and 1 at 2.97 Å), 5 Au at 2.94 to 3.09 Å and 4 In (2 at 2.95, 1 at 2.96 and 1 at 3.05 Å) [cuboctahedron]", "Au1": "2 In at 2.88 Å, 8 Ag (2 at 2.91, 2 at 2.95 and 4 at 2.97 Å) and 2 Au at 3.00 Å [cuboctahedron]", "Au2": "4 In (2 at 2.91, 1 at 2.97 and 1 at 2.98 Å), 6 Ag at 2.92 to 3.09 Å and 2 Au at 3.00 Å [cuboctahedron]", "In": "5 Au at 2.88 to 2.98 Å, 6 Ag at 2.93 to 3.05 Å and 1 In at 3.20 Å [cuboctahedron]"}, "lowest_mixture_of_other_formulas": [{"formula": "Ag3Au", "space_group": "Pm-3m", "share_of_atoms": 0.593, "formation_energy_eV_per_atom": -0.059, "structure_is_from": "the Materials Project"}, {"formula": "AuIn", "space_group": "Cmcm", "share_of_atoms": 0.296, "formation_energy_eV_per_atom": -0.28, "structure_is_from": "our own calculations"}, {"formula": "AuIn2", "space_group": "Fm-3m", "share_of_atoms": 0.111, "formation_energy_eV_per_atom": -0.312, "structure_is_from": "the Materials Project"}], "energy_above_that_mixture_meV_per_atom": 36}, "structure": {"cell": {"a": 5.092, "b": 5.092, "c": 7.775, "alpha": 87.9, "beta": 71.17, "gamma": 60.67}, "sites": [["Ag", "2i", 0.3308, 0.3304, 0.9995], ["Ag", "2i", 0.4526, 0.0995, 0.3301], ["Au", "1a", 0, 0, 0], ["Au", "2i", 0.2148, 0.5654, 0.6673], ["In", "2i", 0.1225, 0.7614, 0.3242]], "relaxed_in": "r²SCAN", "before_relaxation": {"source": "a calculated one from the Alexandria database", "space_group": "P-1", "cell": {"a": 5.099, "b": 5.236, "c": 7.772, "alpha": 89.54, "beta": 71.96, "gamma": 61.06}, "sites": [["Ag", "2i", 0.3325, 0.3274, 0.9999], ["Ag", "2i", 0.4459, 0.1007, 0.3326], ["Au", "1a", 0, 0, 0], ["Au", "2i", 0.2209, 0.5634, 0.6693], ["In", "2i", 0.1173, 0.7597, 0.3251]]}}, "notes_on_the_results": {"notes": ["Another structure of this formula, one from Alexandria in space group C2/m, lies 8 meV per atom below the crystal. That structure has a formation energy of −0.124 eV per atom and 18.3 Å³ per atom, and is listed with 9 atoms in its primitive cell. On its own mesh of k-points, that structure's gap is zero in r²SCAN.", "No lower state came from starting with parallel spins."]}, "run_times": {"relaxation_and_ground_state": ["The learned potential PET-MAD, first guess at the structure, which DFT may not use (9 atoms): 12 s on 4 vCPUs (Intel Xeon).", "r²SCAN single point (9 atoms, 75 k-points, spin-polarised): 38 s on 4 vCPUs (Intel Xeon).", "r²SCAN single point, 4 runs (9 atoms): from 13 s (224 k-points, light settings) to 27 s (224 k-points, spin-polarised, light settings) on 16 vCPUs, summing to 72 s.", "r²SCAN relaxation, 2 runs (9 atoms): 16 s (256 k-points, 7 steps) and 74 s (600 k-points, 5 steps) on 16 vCPUs.", "r²SCAN single point with band energies (9 atoms, 320 k-points, bands at 725 k-points): 26 s on 16 vCPUs (Intel Xeon).", "r²SCAN single point with density of states (9 atoms, 126 k-points, 1,008-point k-mesh for the density of states): 14 s on 16 vCPUs (Intel Xeon).", "r²SCAN+SOC single point with density of states (9 atoms, 126 k-points, 1,008-point k-mesh for the density of states): 85 s on 16 vCPUs (Intel Xeon).", "Together these used 80 vCPU-minutes."]}}